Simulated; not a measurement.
{"formula": "Cs2CuCl2F4", "space_group": "I4/mmm", "property": "relaxed structure and formation energy", "method": {"name": "r²SCAN", "program": "dft", "known_error": "On oxides and halides in our tests, it missed measured formation enthalpies by 0.07 eV per atom and volumes by 1% on average. Its competing phases and elements may have used any of our builds. Put on one zero, their energies agreed within 0.13 meV per atom in nine of ten, but about one magnetic run in fifty ended in another state."}, "notes": ["A learned potential took the relaxation's first steps, and DFT finished it. No distortion of lower symmetry was looked for, except any that an order of spins or orbitals brings, so the crystal may be unstable against one.", "The hull is built from a list of measured and predicted phases of these elements, in the same method. Most of those were relaxed by a learned potential and then loosely by DFT, which in a few left the potential's cell as it was.", "In our tests the cohesive energies of 22 transition metals missed by 0.4 eV per atom on average, and a compound carries its elements' errors in proportion.", "The formation energy is relative to bcc Cs, fcc Cu, Cl₂ molecules and F₂ molecules.", "Our list of phases has no other structure of this formula, so none was compared.", "Its gap is called direct or indirect in the zone of the magnetic cell, which is twice as large as the crystal's primitive cell and folds its bands.", "r²SCAN can choose the wrong magnetic order, or give one to a crystal that really has none."], "caution": "Some of these results are doubtful; see the notes after them.", "values": {"formation_energy_eV_per_atom": -1.973, "energy_above_hull_meV_per_atom": 58, "cohesive_energy_eV_per_atom": 3.24, "band_gap_eV": 1.06, "gap_is_direct": true, "least_direct_gap_eV": 1.06, "density_g_per_cm3": 4.23, "volume_Å3_per_atom": 20.78, "magnetic_order": "antiferromagnetic", "kind_of_order_is_decided_in_this_method": true, "net_moment_μB_per_formula_unit": 0.0, "dimensions_of_bonding": 3, "is_polar": false, "nearest_neighbours_Å": {"Cu–F": 1.86, "Cl–Cl": 2.07, "Cs–F": 3.18}, "neighbours": {"Cs": "8 F at 3.18 Å and 4 Cl at 3.61 Å", "Cu": "4 F at 1.86 Å and 2 Cl at 2.76 Å [CuF₄Cl₂ octahedron, uneven bonds]", "Cl": "1 Cl at 2.07 Å, 1 Cu at 2.76 Å (Cl–Cl–Cu 180°) and 4 Cs at 3.61 Å", "F": "1 Cu at 1.86 Å and 4 Cs at 3.18 Å"}, "shortest_distances_of_other_pairs_Å": {"Cs–Cs": 3.79, "Cs–Cu": 3.99}, "lowest_mixture_of_other_formulas": [{"formula": "Cs2CuF5", "space_group": "P4/mmm", "share_of_atoms": 0.395, "formation_energy_eV_per_atom": -2.442, "structure_is_from": "Alexandria"}, {"formula": "CsCl3", "space_group": "Pnma", "share_of_atoms": 0.296, "formation_energy_eV_per_atom": -1.251, "structure_is_by_analogy": true}, {"formula": "CsCu2F6", "space_group": "I4_1/amd", "share_of_atoms": 0.222, "formation_energy_eV_per_atom": -2.14, "structure_is_from": "the Materials Project"}, {"formula": "Cs2CuF4", "space_group": "Cmce", "share_of_atoms": 0.086, "formation_energy_eV_per_atom": -2.546, "structure_is_by_analogy": true}], "energy_above_that_mixture_meV_per_atom": 58}, "structure": {"cell": {"a": 7.019, "c": 7.59}, "sites": [["Cs", "4d", 0, 0.5, 0.25], ["Cu", "2a", 0, 0, 0], ["Cl", "4e", 0, 0, 0.3637], ["F", "8h", 0.1876, 0.1876, 0]], "relaxed_in": "r²SCAN", "before_relaxation": {"source": "a calculated one from the Alexandria database", "space_group": "I4/mmm", "cell": {"a": 7.15, "c": 7.785}, "sites": [["Cs", "4d", 0, 0.5, 0.25], ["Cu", "2a", 0, 0, 0], ["Cl", "4e", 0, 0, 0.3675], ["F", "8h", 0.1873, 0.1873, 0]]}}, "notes_on_the_results": {"notes": ["Without a U, the gap in r²SCAN of a compound with moments on an open d shell can be several times too narrow."]}, "run_times": {"relaxation_and_ground_state": ["The learned potential PET-MAD, first guess at the structure, which DFT may not use (9 atoms): 12 s on 4 vCPUs (AMD EPYC).", "r²SCAN single point, 9 runs: from 8 s (9 atoms, 5×5×5 k-mesh, light settings) to 22 s (18 atoms, 48 k-points, spin-polarised, light settings) on 4 vCPUs (Intel Xeon), summing to 2.2 min.", "r²SCAN single point, 2 runs (18 atoms, spin-polarised): 13 s (64 k-points, light settings) and 17 s (108 k-points) on 16 vCPUs (Intel Xeon).", "r²SCAN relaxation (9 atoms, 192 k-points, spin-polarised, 8 steps): 15 s on 16 vCPUs (Intel Xeon).", "r²SCAN single point with band energies, 2 runs (18 atoms, 108 k-points, spin-polarised): 33 s (bands at 78 k-points) and 34 s (bands at 25 k-points) on 16 vCPUs (Intel Xeon).", "Together these used 40 vCPU-minutes."]}}